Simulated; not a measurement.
{"formula": "Cu2CdSiTe4", "space_group": "I-42m", "property": "Raman spectrum", "method": {"name": "harmonic modes at Γ, from force constants by displacements in r²SCAN+rVV10, and Born charges and Raman tensors by perturbation theory in r²SCAN, with Placzek's formula for a powder's areas at 532 nm and 300 K, off resonance", "program": "The DFT code, with our own scripts for the modes, their symmetries and their areas", "known_error": "In our tests on 40 insulators, half of 110 measured Raman lines were met within 1.4%, and nine in ten within 7%."}, "notes": ["Strongest means of largest area. Widths aren't calculated, and a narrow line may stand taller.", "Stability away from Γ wasn't calculated.", "The values leave out spin–orbit coupling.", "The remaining notes are on the crystal's structure and ground state.", "r²SCAN+rVV10 puts Cu's and Ag's filled d levels too high, so such a compound's gap is typically 0.6 to 1.1 eV too narrow, and can close.", "With spin–orbit coupling a gap in r²SCAN+rVV10 is usually too narrow, so it needn't be nearer the real one than the gap without."], "caution": "Some of these results are doubtful; see the notes after them.", "structure": {"cell": {"a": 6.117, "c": 11.784}, "sites": [["Cu", "4d", 0, 0.5, 0.25], ["Cd", "2a", 0, 0, 0], ["Si", "2b", 0, 0, 0.5], ["Te", "8i", 0.2299, 0.2299, 0.3651]], "relaxed_in": "r²SCAN+rVV10", "starting_structure": "a calculated one from the Materials Project"}, "values": {"lines_allowed_by_symmetry": 14, "strongest_line_cm-1": null, "strongest_line_percent_of_area": null, "strongest_line_efficiency_1e-9_per_cm_per_sr": null, "total_efficiency_1e-9_per_cm_per_sr": null, "lines": [{"frequency_cm-1": 43, "symmetry": "E", "area_percent_of_strongest": null, "kinetic_energy_and_motion": "Te 49%, Cd 31%, Cu 20%"}, {"frequency_cm-1": 65, "symmetry": "B1", "area_percent_of_strongest": null, "kinetic_energy_and_motion": "Cu 61%, Te 39%"}, {"frequency_cm-1": 83, "symmetry": "E", "area_percent_of_strongest": null, "kinetic_energy_and_motion": "Te 65%, Cu 27%"}, {"frequency_cm-1": 136, "symmetry": "E", "area_percent_of_strongest": null, "kinetic_energy_and_motion": "Cd 46%, Te 30%, Cu 23%"}, {"frequency_cm-1": 150, "symmetry": "A1", "area_percent_of_strongest": null, "kinetic_energy_and_motion": "Te 100%"}, {"frequency_cm-1": 173, "symmetry": "B1", "area_percent_of_strongest": null, "kinetic_energy_and_motion": "Te 61%, Cu 39%; stretches Cu–Te"}, {"frequency_cm-1": 177, "symmetry": "E", "area_percent_of_strongest": null, "kinetic_energy_and_motion": "Cu 59%, Te 41%; stretches Cu–Te"}, {"frequency_cm-1": 323, "symmetry": "E", "area_percent_of_strongest": null, "kinetic_energy_and_motion": "Si 88%; stretches Si–Te"}, {"frequency_cm-1": 356, "symmetry": "B2", "area_percent_of_strongest": null, "kinetic_energy_and_motion": "Si 90%; stretches Si–Te"}], "other_lines_cm-1": [69, 134, 143, 161, 163], "optical_modes_by_where_symmetry_allows_them": {"Raman": "2A1 + 2B1", "Raman and infrared": "4B2 + 6E", "neither Raman nor infrared": "A2"}, "mean_electronic_permittivity": null}, "ground_state": {"method": "r²SCAN+rVV10", "program": "dft", "energy_above_hull_meV_per_atom": 6, "magnetic_order": "none"}, "notes_on_the_results": {"notes": ["Of the 14 lines, 9 are described in full.", "The program's own bound on the numerical error of the Raman tensors, in r²SCAN, stayed over a quarter of their largest entry on the meshes that were tried. That happens where the bands are light and the gap is narrow, and here the gap on the k-mesh is about 0.8 eV.", "The response to a field didn't converge with the k-points.", "The DFT code puts the error of ε∞ at 0.65. So the lines' areas, the permittivity and any longitudinal frequency are unsettled, and nothing that rests on them counts as a value.", "Its lines under 50 cm⁻¹ aren't counted among the strongest, in the shares or in the efficiencies. They lie close to the laser's own line, and their areas go nearly as the inverse square of an unsure frequency. As calculated, and in percent of the strongest line above 50 cm⁻¹, the area is 8 at 43 cm⁻¹.", "By the unsettled areas, the line of largest area above 50 cm⁻¹, at 150 cm⁻¹ and of symmetry A1, has an efficiency of 24956 × 10⁻⁹ per cm and steradian, and 56% of the area of all the transverse lines above 50 cm⁻¹. Together, they have 44853 in the same unit.", "The Raman tensors hadn't settled with the k-points and the real-space grids. The DFT code bounds their error by 114% of the largest entry, and a strength goes as their square.", "With a least direct gap of only 0.77 eV in r²SCAN+rVV10, the Raman strengths are rough, and in our test a gap of 1.2 eV gave ZnO the wrong strongest line. They grow fast as a gap narrows, so any error in the gap shows in them, and a laser of 2.33 eV that is near the real gap, or above it, gives other strengths, by resonance.", "Polar modes are given at their transverse frequencies, with only the Raman area that is scattered near those. Their longitudinal and oblique waves scatter at other frequencies, up to 363 cm⁻¹, and are left out of the lines, the total and the shares."]}, "run_times": {"this_property": ["r²SCAN+rVV10 finite-difference Γ-point phonons with their ground state, 2 runs (8 atoms): 5.6 min (200 k-points) and 10 min (800 k-points) on 16 vCPUs.", "r²SCAN DFPT permittivity and Born charges with their ground state (8 atoms, 200 k-points, 800-point k-mesh for the field's response in a reduced basis): 5.6 min on 16 vCPUs (AMD EPYC).", "r²SCAN DFPT permittivity and Born charges with their ground state (8 atoms, 800 k-points, 1,920-point k-mesh for the field's response in a reduced basis): 10 min on 32 vCPUs (AMD EPYC).", "r²SCAN DFPT Raman tensors and χ⁽²⁾ with their ground state, 3 runs (8 atoms): from 42 min (4×4×4 k-mesh, 288-point k-mesh for the field's response in a reduced basis) to 2.3 h (7×7×7 k-mesh, 1,200-point k-mesh for the field's response in a reduced basis) on 16 vCPUs (AMD EPYC), summing to 4.5 h.", "r²SCAN single point (8 atoms, 200 k-points): 26 s on 4 vCPUs (AMD EPYC).", "Together these used 84 vCPU-hours."]}}